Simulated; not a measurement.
{"formula": "Cu2ScAlO4", "space_group": "P-3m1", "property": "electric field gradients and quadrupole couplings", "method": {"name": "r²SCAN", "program": "dft", "known_error": "In our tests on 74 crystals, 83 quadrupole couplings of various elements lay typically 10% from the measured ones, and within 25% four times in five, though small ones can be far off."}, "notes": ["The gradients are for atoms at rest. Vzz is the tensor's principal value of largest size. A coupling is the size of eQVzz/h, for the isotope's tabulated quadrupole moment Q (Stone, IAEA, INDC(NDS)-0833, 2021). A site's number counts its element's sites in the structure's order.", "The remaining notes are on the crystal's structure and ground state.", "r²SCAN binds monovalent Cu in oxides too weakly against divalent Cu and the metal, by about 0.1 eV for each Cu atom in our test against measurement. So it makes Cu₂O unstable against CuO and Cu, though the real one is stable.", "r²SCAN puts Cu's and Ag's filled d levels too high, so such a compound's gap is typically 0.8 to 1.5 eV too narrow, and can close."], "values": {"sites": {"Cu": {"Vzz_1e21_V_per_m2": -8.08, "asymmetry": 0.0, "Vzz_axis": "along c (towards a neighbouring O)", "isotope": "63Cu", "quadrupole_coupling_size_MHz": 43.0, "highest_NQR_line_MHz": 21.5}, "Sc": {"Vzz_1e21_V_per_m2": 1.34, "asymmetry": 0.0, "isotope": "45Sc", "quadrupole_coupling_size_MHz": 7.12, "highest_NQR_line_MHz": 1.53}, "Al": {"Vzz_1e21_V_per_m2": 1.69, "asymmetry": 0.0, "isotope": "27Al", "quadrupole_coupling_size_MHz": 5.99, "highest_NQR_line_MHz": 1.8}, "O1": {"Vzz_1e21_V_per_m2": 4.98, "asymmetry": 0.0, "isotope": "17O", "quadrupole_coupling_size_MHz": 3.09, "highest_NQR_line_MHz": 0.926}, "O2": {"Vzz_1e21_V_per_m2": 1.67, "asymmetry": 0.0, "isotope": "17O", "quadrupole_coupling_size_MHz": 1.04, "highest_NQR_line_MHz": 0.311}}}, "structure": {"cell": {"a": 3.029, "c": 11.388}, "sites": [["Cu", "2d", "1/3", "2/3", 0.257], ["Sc", "1a", 0, 0, 0], ["Al", "1b", 0, 0, 0.5], ["O", "2d", "1/3", "2/3", 0.0964], ["O", "2d", "1/3", "2/3", 0.4197]], "relaxed_in": "r²SCAN", "starting_structure": "a calculated one from the Open Quantum Materials Database"}, "ground_state": {"method": "r²SCAN", "program": "dft", "energy_above_hull_meV_per_atom": 83, "magnetic_order": "none"}, "notes_on_the_results": {"notes": ["By Löwdin's projections, Cu's d orbitals hold 9.66 electrons, and dxy + dx²−y² − (dxz + dyz)/2 − dz² is +0.29, with z along the axis of Vzz. These counts move charge from anions to cations, so they compare only between sites with like neighbours, and to about 0.03 electron. A positive imbalance makes Vzz more positive, but uneven p orbitals, which aren't counted, often outweigh it."]}, "run_times": {"this_property": ["r²SCAN single point with electric field gradients (8 atoms, 576 k-points): 7 s on 4 vCPUs (AMD EPYC).", "r²SCAN single point (8 atoms, 576 k-points): 10 s on 4 vCPUs (AMD EPYC).", "Together these used 68 vCPU-seconds."]}}